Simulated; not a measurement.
{"formula": "Sc2Ni2BiSb", "space_group": "Pm", "property": "Bader charges", "method": {"name": "r²SCAN, with Bader's analysis of the density", "program": "our DFT code", "known_error": "In our tests on over 100 crystals, our DFT code's and VASP's mean charges of an element differed by 0.01 e in the median, and by about 0.3 e at most, in perchlorates, where our DFT code's match a calculation with all the electrons."}, "notes": ["A Bader charge is not an oxidation state: in a salt it's usually smaller, and in an alloy it also counts how the atoms share the space.", "Our own script averages the atoms' charges, and gives any maximum of the density on a bond between two like atoms of a non-metal or metalloid to those atoms.", "The values leave out spin–orbit coupling.", "The remaining notes are on the crystal's structure and ground state.", "The ground state's band edges weren't searched for again with spin–orbit coupling, so its gap with that may be too wide. The ground state's two gaps alone don't show whether spin–orbit coupling has inverted the bands.", "Without spin–orbit coupling, the gap in r²SCAN of a compound of Pb, Bi or Po can be far wider than the real one, as it is in PbTe and Bi₂Te₃."], "values": {"mean_charges_e": {"Sc": 1.53, "Ni": -0.85, "Bi": -0.68, "Sb": -0.69}, "mean_basin_volumes_Å3": {"Sc": 11.5, "Ni": 17.1, "Bi": 30.1, "Sb": 28.6}}, "structure": {"cell": {"a": 8.69, "b": 4.342, "c": 13.032, "beta": 109.45}, "sites": [["Sc", "1a", 0, 0, 0], ["Sc", "1a", 0.2483, 0, 0.5042], ["Sc", "1a", 0.4932, 0, 0.9994], ["Sc", "1a", 0.7472, 0, 0.5016], ["Sc", "1b", 0.1249, 0.5, 0.7509], ["Sc", "1b", 0.3727, 0.5, 0.2526], ["Sc", "1b", 0.6172, 0.5, 0.7484], ["Sc", "1b", 0.8733, 0.5, 0.2535], ["Ni", "1a", 0.1901, 0, 0.8777], ["Ni", "1a", 0.4368, 0, 0.3821], ["Ni", "1a", 0.6771, 0, 0.8723], ["Ni", "1a", 0.9378, 0, 0.3815], ["Ni", "1b", 0.0638, 0.5, 0.1235], ["Ni", "1b", 0.3089, 0.5, 0.6267], ["Ni", "1b", 0.5533, 0.5, 0.1243], ["Ni", "1b", 0.8075, 0.5, 0.6213], ["Bi", "1a", 0.1228, 0, 0.2519], ["Bi", "1a", 0.622, 0, 0.2517], ["Bi", "1a", 0.872, 0, 0.7506], ["Bi", "1b", 0.7466, 0.5, 0.0006], ["Sb", "1a", 0.3713, 0, 0.751], ["Sb", "1b", 0.2475, 0.5, 0.0009], ["Sb", "1b", 0.4968, 0.5, 0.5017], ["Sb", "1b", 0.9977, 0.5, 0.502]], "relaxed_in": "r²SCAN", "starting_structure": "a calculated one from the Open Quantum Materials Database"}, "ground_state": {"method": "r²SCAN", "program": "our DFT code", "energy_above_hull_meV_per_atom": 2, "magnetic_order": "none"}, "run_times": {"this_property": ["Our DFT code, r²SCAN single point with Bader charges (24 atoms, 100 k-points): 59 s on 16 vCPUs (AMD EPYC)."]}}